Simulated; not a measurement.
{"formula": "BaGe(PO4)2", "space_group": "C2/m", "property": "Bader charges", "method": {"name": "r²SCAN, with Bader's analysis of the density", "program": "our DFT code", "known_error": "In our tests on over 100 crystals, our DFT code's and VASP's mean charges of an element differed by 0.01 e in the median, and by about 0.3 e at most, in perchlorates, where our DFT code's match a calculation with all the electrons."}, "notes": ["Sites are numbered by element in the order of the structure's list, and are given only where an element's atoms differ by 0.05 e or more.", "A Bader charge is not an oxidation state: in a salt it's usually smaller, and in an alloy it also counts how the atoms share the space.", "Our own script averages the atoms' charges, and gives any maximum of the density on a bond between two like atoms of a non-metal or metalloid to those atoms.", "The remaining notes are on the crystal's structure and ground state.", "The gap in r²SCAN is typically 20 to 30% too narrow, by our tests."], "structure": {"cell": {"a": 7.977, "b": 5.092, "c": 7.735, "beta": 95.08}, "sites": [["Ba", "2a", 0, 0, 0], ["Ge", "2c", 0, 0, 0.5], ["P", "4i", 0.3695, 0, 0.696], ["O", "4i", 0.2292, 0, 0.5492], ["O", "4i", 0.3175, 0, 0.8795], ["O", "8j", 0.0188, 0.253, 0.3243]], "relaxed_in": "r²SCAN", "starting_structure": "a measured one from the Crystallography Open Database"}, "values": {"mean_charges_e": {"Ba": 1.72, "Ge": 2.7, "P": 3.89, "O": -1.53}, "charges_of_unlike_sites_e": {"O1": -1.5, "O2": -1.57, "O3": -1.51}, "mean_basin_volumes_Å3": {"Ba": 24.7, "Ge": 5.7, "P": 2.8, "O": 14.8}}, "ground_state": {"method": "r²SCAN", "program": "our DFT code", "energy_above_hull_meV_per_atom": 0, "magnetic_order": "none"}, "run_times": {"this_property": ["Our DFT code, r²SCAN single point with Bader charges (12 atoms, 256 k-points): 14 s on 4 vCPUs (AMD EPYC)."]}}